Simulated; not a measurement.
{"formula": "Sc4AsTe3", "space_group": "Cmmm", "property": "optical response and colour of a metal", "method": {"name": "r²SCAN", "program": "dft", "known_error": "In our tests on 21 metals, its reflectance near 633 nm missed the measured one by 4 percentage points in the median, but by 19 to 28 in copper, TiN and AuAl₂, and in an earlier test by 38 in VN."}, "notes": ["The spectrum is that of independent particles, without local fields or spin–orbit coupling. The free electrons' damping isn't calculated, but taken as 0.1 eV. The transitions between bands are smeared by 0.1 eV, and their lifetimes, which would smooth peaks and dips, are left out.", "A reflectance is a flat surface's at normal incidence, and the colour is that of its mirror reflection in daylight. They and ε are means over polarisations. The film is free-standing and has that mean ε, and the sunlight is AM1.5G. The sphere is far smaller than the wavelength, and a value for a range is a mean over photon energy. The dip is the lowest clear local minimum from 390 to 750 nm, and its place is only rough.", "The lowest plasmon is taken as the first energy at which ε₁ rises through zero with an ε₂ under 2, or under 5 if that zero is sharp. The strongest peak of energy loss can lie far higher. Over 8 eV ε₁ often grazes zero, so the plasmon can be many eV wide, and another zero could have counted. Its energy hasn't been tested against measurement."], "structure": {"cell": {"a": 8.269, "b": 11.612, "c": 4.052}, "sites": [["Sc", "4g", 0.2818, 0, 0], ["Sc", "4j", 0, 0.2705, 0.5], ["As", "2c", 0.5, 0, 0.5], ["Te", "2d", 0, 0, 0.5], ["Te", "4e", 0.25, 0.25, 0]], "relaxed_in": "r²SCAN", "starting_structure": "a calculated one from the Alexandria database"}, "values": {"unscreened_plasma_energy_of_free_electrons_eV": 2.95, "least_unscreened_plasma_energy_over_polarisations_eV": 2.51, "polarisation_of_plasmon_and_onset": "along c", "lowest_plasmon_eV": 17.07, "interband_onset_eV": null, "reflectance_percent": {"450 nm": 26, "550 nm": 28, "633 nm": 27, "650 nm": 27}, "permittivity_at_633_nm": {"ε1": 4.2, "ε2": 6.1}, "dip_in_reflectance": {"wavelength_nm": 460, "reflectance_percent": 26}, "interband_ε2": {"0.5 eV": 21, "0.75 eV": 17, "1 eV": 17, "1.25 eV": 10, "1.5 eV": 6.7, "2 eV": 6.1, "3 eV": 5.6, "5 eV": 9.0}, "colour_CIELAB": {"L*": 59, "a*": -1, "b*": 2, "C*": 2}, "sunlight_absorbed_by_an_opaque_piece_percent": 60, "daylight_through_a_10_nm_film_percent": 54, "width_of_hyperbolic_range_eV": 0.0, "absorption_of_a_small_sphere_in_water_um2_per_um3": {"400 to 700 nm": 13, "700 to 1350 nm": 13}, "mean_interband_ε2_from_800_to_2500_nm": 14}, "ground_state": {"method": "r²SCAN", "program": "dft", "energy_above_hull_meV_per_atom": 49, "magnetic_order": "none"}, "notes_on_the_results": {"notes": ["The free electrons' plasma energy is 2.95 eV (2.5 along a, 3.0 along b and 3.3 along c). The plasmon is given for light polarised along c, where the crystal conducts best. That polarisation's ε₁ first rises through zero at 1.52 eV, but with an ε₂ of 5.5 that is too damped to count as a plasmon. The lowest zero that is sharp, or has little loss, is the plasmon at 17.07 eV.", "Up to 8 eV, the mean ε₂ of the transitions between bands has a local peak of 11 at 4.2 eV. For light polarised along c, the ε₂ of the transitions between bands is already over 1 at 0.3 eV, the lowest energy that is looked at, so no onset is given. A clear window, in which it stays under 1 just above the plasmon, is looked for only where the plasmon lies under 5 eV.", "At 633 nm, depending on the polarisation, it reflects 30% along a, 27% along b and 25% along c, a contrast of 5 points.", "Between 0.5 and 5 eV, a small sphere of it in water absorbs with its most prominent peak at 1.40 eV, where its cross-section for each volume is 19 μm² per μm³ and ε is −1.8 + 5.4i for the polarisation that absorbs most. By 5 eV that cross-section has risen further, to 50. The sphere's plasmon needs ε₁ near −3.5 and a small ε₂.", "From 5.39 eV to 5.80 eV, ε₁ is negative for one polarisation and positive for another, and that is the widest of several such stretches. But to count as hyperbolic it has to be larger in size than ε₂ in both, and no such range is 0.05 eV wide. Within that stretch it comes nearest at 5.56 eV, where ε is 0.62 + 6.6i along a, −0.66 + 6.8i along b and 0.66 + 6.5i along c."]}, "run_times": {"this_property": ["r²SCAN single point with independent-particle optics (8 atoms, 324 k-points, 75 empty bands): 29 min on 4 vCPUs (AMD EPYC)."]}}